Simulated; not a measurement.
{"formula": "C10H8Cl2I2N2Pt", "space_group": "C2/c", "property": "orbital make-up of the electronic states", "method": {"name": "r²SCAN+rVV10, with Löwdin's projections of the states", "program": "our DFT code", "known_error": "In our tests on 61 crystals, our DFT code and VASP agreed within 0.05 eV on a centre and 1 point on a share nine times in ten, but another choice of orbitals often changes a share by 10 to 60% of itself, and typically moves a centre by 0.1 eV, or by 0.3 for an early metal's d and 0.7 for a metal's p."}, "notes": ["Our DFT code projects the states on free atoms' orbitals, made orthogonal by Löwdin's method, and our own script averages over energy, so counts and shares are approximate.", "A shell's centre is the mean energy of the middle 80% of its filled states, over all its element's atoms, and its marks are the means around their 10% and 90% points. Its count includes its share of the bonds, so a formally empty shell has one too.", "Energies are from the valence-band top, and states are counted down to −12 eV. A shell may have gaps between its marks, so its centre is a mean and needn't be a level. Weight in a distant band can pull a mark far out, and the centre too.", "The shares of the highest filled and the lowest empty state are means over any states that are degenerate with them. Those within 0.3 eV can differ, since a flatter band nearby can outweigh that state.", "The rest of the states lies in shells that aren't named, such as most elements' outer s, or in no orbital, as between the atoms. Most metals' empty p shells aren't projected on, so their neighbours' counts and shares take in part of that weight.", "These states are calculated without spin–orbit coupling, which would split I 5p and Pt 5d.", "The remaining notes are on the crystal's structure and ground state.", "In a crystal of molecules, the gap in r²SCAN+rVV10 was typically 35 to 45% narrower than by G₀W₀ in our tests.", "With spin–orbit coupling a gap in r²SCAN+rVV10 is usually too narrow, so it needn't be nearer the real one than the gap without."], "caution": "Some of these results are doubtful; see the notes after them.", "values": {"filled_shells": {"N 2p": {"electrons_per_atom": 3.4, "centre_eV": -5.9, "lower_mark_eV": -10.1, "upper_mark_eV": -2.7}, "H 1s": {"electrons_per_atom": 0.7, "centre_eV": -6.64, "lower_mark_eV": -10.7, "upper_mark_eV": -3.9}, "Pt 5d": {"electrons_per_atom": 8.5, "centre_eV": -1.73, "lower_mark_eV": -5.4, "upper_mark_eV": -0.2}, "C 2p": {"electrons_per_atom": 2.8, "centre_eV": -5.61, "lower_mark_eV": -10.4, "upper_mark_eV": -1.9}, "I 5p": {"electrons_per_atom": 4.9, "centre_eV": -1.98, "lower_mark_eV": -4.8, "upper_mark_eV": -0.9}, "Cl 3p": {"electrons_per_atom": 5.5, "centre_eV": -2.38, "lower_mark_eV": -4.7, "upper_mark_eV": -0.5}}, "shares_within_0.3_eV_of_the_valence_band_top_percent": {"Pt 5d": 57, "Cl 3p": 37, "I 5p": 2, "C 2p": 1, "the rest": 3}, "shares_within_0.3_eV_of_the_conduction_band_bottom_percent": {"C 2p": 67, "N 2p": 22, "I 5p": 2, "Pt 5d": 1, "Cl 3p": 1, "the rest": 6}, "shares_of_the_highest_filled_state_percent": {"Pt 5d": 51, "Cl 3p": 46, "I 5p": 2, "C 2p": 1, "the rest": 1}, "shares_of_the_lowest_empty_state_percent": {"C 2p": 69, "N 2p": 24, "I 5p": 1, "the rest": 6}}, "structure": {"cell": {"a": 25.175, "b": 4.149, "c": 16.248, "beta": 126.17}, "sites": [["N", "8f", 0.0685, 0.0933, 0.1489], ["H", "8f", 0.0039, 0.3892, 0.152], ["H", "8f", 0.0823, 0.497, 0.3397], ["H", "8f", 0.1392, 0.1859, 0.656], ["H", "8f", 0.1931, 0.2485, 0.4369], ["Pt", "4a", 0, 0, 0], ["C", "8f", 0.0526, 0.2844, 0.1984], ["C", "8f", 0.0964, 0.3431, 0.3017], ["C", "8f", 0.1291, 0.0369, 0.6999], ["C", "8f", 0.1586, 0.2065, 0.3557], ["C", "8f", 0.1753, 0.0188, 0.3034], ["I", "8f", 0.2295, 0.3296, 0.1193], ["Cl", "8f", 0.0748, 0.1185, 0.9662]], "relaxed_in": "r²SCAN+rVV10", "starting_structure": "a measured one from the Crystallography Open Database"}, "ground_state": {"method": "r²SCAN+rVV10", "program": "our DFT code", "energy_above_hull_meV_per_atom": 302, "magnetic_order": "none"}, "notes_on_the_results": {"notes": ["What a shell has below the lowest energy that is counted, as in the 2s bands of N, O and F, is left out, so its count can be short. That limit may run through a band here, so the marks and centres of N 2p, H 1s and C 2p may depend on it."]}, "run_times": {"this_property": ["Our DFT code, r²SCAN+rVV10 single point with density of states (50 atoms, 6×6×6 k-mesh, 14×14×14 k-mesh for the density of states): 21 min on 16 vCPUs (Intel Xeon)."]}}